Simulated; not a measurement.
{"formula": "CdZn4Se5", "space_group": "I-4m2", "property": "point defect", "of": {"defect": "Cd on Zn's site", "site": ["Zn", "4e", 0, 0, 0.3944]}, "method": {"name": "r²SCAN supercell at one k-point, searched from several starting structures in PBEsol, corrected for its size, and set against HSE06's band edges", "program": "VASP 6.6.1, with our DFT code for the band edges and the permittivity, and pydefect 0.10.1 for the correction", "known_error": "This sort of defect wasn't checked systematically, but donors' levels deeper than 0.1 eV were 0.4 eV from measured ones on average, and anion vacancies' 0.6 eV; formation energies were 0.5 eV off for Schottky and Frenkel pairs, nearly all in halides, and a like calculation of neutral oxygen vacancies was 0.8 eV off."}, "notes": ["An electron that might trap itself beside it wasn't sought. Only the nearest neighbours are listed, so longer bonds may be left out.", "The remaining notes are on the crystal's structure and ground state.", "The gap in r²SCAN is typically 20 to 30% too narrow, by our tests."], "caution": "Some of these results are doubtful; see the notes after them.", "values": {"host_band_gap_eV": 2.11, "stable_charges": [0], "transition_levels": [], "formation_energy_with_fermi_level_at_valence_band_top_eV": {"0": 0.09}, "formation_energy_with_fermi_level_in_mid_gap_eV": 0.09, "growth_for_these_energies": {"favours_the_defect": "most", "chemical_potentials_from_elements_at_0_K_eV": {"Cd": 0.0, "Zn": -0.17}, "in_equilibrium_with": ["the phases into which the crystal would decompose, in its place", "solid CdSe from the Materials Project", "solid ZnSe from the Materials Project"]}}, "structure": {"cell": {"a": 4.057, "c": 28.986}, "sites": [["Cd", "2a", 0, 0, 0], ["Zn", "4e", 0, 0, 0.2019], ["Zn", "4e", 0, 0, 0.3944], ["Se", "2c", 0, 0.5, 0.25], ["Se", "4f", 0, 0.5, 0.0578], ["Se", "4f", 0, 0.5, 0.6537]], "relaxed_in": "r²SCAN", "starting_structure": "a calculated one from the Materials Project"}, "ground_state": {"method": "r²SCAN", "program": "our DFT code", "energy_above_hull_meV_per_atom": 9, "magnetic_order": "none"}, "notes_on_the_results": {"notes": ["Charges from +2 to −2 were calculated, in a supercell of 90 atoms whose images lie 12.2 Å apart. There, at one mean-value k-point, away from Γ, VASP relaxed 16 defect structures with PBEsol, and then, with r²SCAN, the best at each charge that the defect held. A relaxation stops, often at its first step in the second functional, once it is predicted to gain under 4 meV more in the first or 8 meV in the second, and that gain is counted. One that runs out of steps may have up to 50 meV left. The size correction (after Kumagai and Oba) uses a static permittivity of 9.6 to 9.8 by axis. Of two sites it is on the one that is lowest at a charge of 0, by 0.01 eV in PBEsol. Its other charges were started only there, and on another site its levels may differ.", "Aligned by the mean electrostatic potential, HSE06's valence-band top lies 0.32 eV below r²SCAN's, and its conduction-band bottom 0.21 eV above r²SCAN's, whose gap is 1.59 eV with the supercell's settings. Unless it is said below, a deep level stays put while those edges move, so its depth changes by that edge's shift.", "The defect is neutral at every Fermi level, with no level in the gap.", "At a charge of 0, it has 4 Se at 2.61 Å, where Zn had 4 Se at 2.46 Å.", "These energies put the crystal 9 meV per atom above its competing phases of other formulas, which is within the functional's error, so it is taken as level with them, which narrows the chemical potentials' range or fixes them.", "With the Fermi level at the valence-band top, the formation energy is 1.35 eV at a charge of +2. By these runs that charge is never stable, and in a larger cell the defect may not keep it.", "The remaining notes are on the crystal's structure and ground state.", "Learned potentials relaxed some other structures of this formula and put them higher, and DFT didn't calculate them, so one may still be lower."]}, "run_times": {"this_property": ["Our DFT code, r²SCAN single point (10 atoms, 49 k-points): 10 s on 4 vCPUs (AMD EPYC).", "Our DFT code, HSE06 single point with band energies (10 atoms, 49 k-points, bands at 1 k-point): 58 s on 16 vCPUs (AMD EPYC).", "Our DFT code, r²SCAN single point with band energies (10 atoms, 81 k-points, bands at 4 k-points): 14 s on 4 vCPUs (AMD EPYC).", "Our DFT code, r²SCAN DFPT Γ-point phonons, permittivity and Born charges with their ground state (10 atoms, 81 k-points, 200-point k-mesh for the density and further k-points of its own for the field's response): 99 s on 16 vCPUs (AMD EPYC).", "pydefect, finite-size charge corrections, 14 runs: 2 to 3 s each on 4 vCPUs, summing to 32 s.", "Its runs, timed or not, include those on the perfect crystal, and any on an element, but not those behind its hull of competing phases."]}}